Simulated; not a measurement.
{"formula": "LaRu4Sb12", "space_group": "Im-3", "property": "optical response and colour of a metal", "method": {"name": "r²SCAN", "program": "dft", "known_error": "In our tests on 21 metals, its reflectance near 633 nm missed the measured one by 4 percentage points in the median, but by 19 to 28 in copper, TiN and AuAl₂, and in an earlier test by 38 in VN."}, "notes": ["The spectrum is that of independent particles, without local fields or spin–orbit coupling. The free electrons' damping isn't calculated, but taken as 0.1 eV. The transitions between bands are smeared by 0.1 eV, and their lifetimes, which would smooth peaks and dips, are left out.", "A reflectance is a flat surface's at normal incidence, and the colour is that of its mirror reflection in daylight. They and ε are means over polarisations. The film is free-standing and has that mean ε, and the sunlight is AM1.5G. The sphere is far smaller than the wavelength, and a value for a range is a mean over photon energy.", "r²SCAN misplaces the f levels of La, so the transitions from or to them are unreliable.", "The lowest plasmon is taken as the first energy at which ε₁ rises through zero with an ε₂ under 2, or under 5 if that zero is sharp. The strongest peak of energy loss can lie far higher. Over 8 eV ε₁ often grazes zero, so the plasmon can be many eV wide, and another zero could have counted. Its energy hasn't been tested against measurement."], "values": {"unscreened_plasma_energy_of_free_electrons_eV": 1.78, "lowest_plasmon_eV": 16.2, "interband_onset_eV": null, "reflectance_percent": {"450 nm": 55, "550 nm": 52, "633 nm": 52, "650 nm": 52}, "permittivity_at_633_nm": {"ε1": 22, "ε2": 23}, "interband_ε2": {"0.5 eV": 8.8, "0.75 eV": 3.6, "1 eV": 5.7, "1.25 eV": 8.2, "1.5 eV": 19, "2 eV": 24, "3 eV": 24, "5 eV": 11}, "colour_CIELAB": {"L*": 77, "a*": 1, "b*": -3, "C*": 3}, "sunlight_absorbed_by_an_opaque_piece_percent": 51, "daylight_through_a_10_nm_film_percent": 17, "absorption_of_a_small_sphere_in_water_um2_per_um3": {"400 to 700 nm": 7.1, "700 to 1350 nm": 1.9}, "mean_interband_ε2_from_800_to_2500_nm": 8.4}, "structure": {"cell": {"a": 9.337}, "sites": [["La", "2a", 0, 0, 0], ["Ru", "8c", 0.25, 0.25, 0.25], ["Sb", "24g", 0, 0.1582, 0.3413]], "relaxed_in": "r²SCAN", "starting_structure": "a calculated one from the Materials Project"}, "ground_state": {"method": "r²SCAN", "program": "dft", "energy_above_hull_meV_per_atom": 0, "magnetic_order": "none"}, "notes_on_the_results": {"notes": ["The mean ε₁ first rises through zero at 0.49 eV, but with an ε₂ of 12 that is too damped to count as a plasmon. The lowest zero that is sharp, or has little loss, is the plasmon at 16.20 eV.", "Up to 8 eV, the mean ε₂ of the transitions between bands has a local peak of 28 at 2.8 eV. It is already over 1 at 0.3 eV, the lowest energy that is looked at, so no onset is given. A clear window, in which it stays under 1 just above the plasmon, is looked for only where the plasmon lies under 5 eV.", "Between 0.5 and 5 eV, a small sphere of it in water absorbs with its most prominent peak at 0.50 eV, where its cross-section for each volume is 4.1 μm² per μm³ and ε is 0.85 + 11i. By 5 eV that cross-section has risen further, to 45. The sphere's plasmon needs ε₁ near −3.5 and a small ε₂.", "The remaining notes are on the crystal's structure and ground state.", "The ground state's Fermi level lies about 0.7 eV below a gap of about 0.4 eV, with 1 hole between them for every 17 atoms."]}, "run_times": {"this_property": ["r²SCAN single point with independent-particle optics (17 atoms, 6×6×6 k-mesh, 145 empty bands): 21 min on 4 vCPUs (AMD EPYC)."]}}